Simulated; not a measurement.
{"formula": "ScMnRu", "space_group": "Imma", "property": "Mössbauer parameters", "of": {"nucleus": "99Ru"}, "method": {"name": "r²SCAN", "program": "dft", "known_error": "In our tests its isomer shifts missed 11 measured ones by 0.06 mm/s on average, of a range of 1.9."}, "notes": ["The parameters are for atoms at rest. Velocities are for the γ ray of 89.4 keV. The coupling is eQVzz, for the excited level's tabulated quadrupole moment Q of +231 mb (Stone, IAEA, INDC(NDS)-0833, 2021).", "The hyperfine field rests on the calculated magnetic order, leaves out its orbital and dipolar parts, which can be as large, and isn't given as a value. In our tests on two oxides, with parallel spins, it was 0.9 and 2.9 times the measured one.", "The isomer shift is against Ru metal, from the density at the nucleus by a straight line that is fitted to the measured shifts of 11 sites. Four of those are complex ions, which we calculated in salts of our own choice. We haven't compared this nucleus's calculated couplings with measured ones.", "The gradients are those of the magnetic state, whose order, uneven filling of the orbitals or slight distortion can give a site a gradient or an asymmetry that the structure's symmetry forbids.", "The remaining notes are on the crystal's structure and ground state.", "r²SCAN can give a metal moments that are too large, or that the real one lacks, and can choose the wrong order.", "r²SCAN's large moments on Mn made several metals' volumes over 5% too large in our tests."], "values": {"sites": {"Ru": {"isomer_shift_mm_per_s": 0.14, "quadrupole_coupling_mm_per_s": -0.31, "Vzz_1e21_V_per_m2": -4.05, "asymmetry": 0.43, "Vzz_axis": "at 34° to its shortest bond (to Mn)", "contact_hyperfine_field_T": null}}}, "structure": {"cell": {"a": 5.005, "b": 5.245, "c": 7.39}, "sites": [["Sc", "4e", 0, 0.25, 0.6262], ["Mn", "4c", 0.25, 0.25, 0.25], ["Ru", "4a", 0, 0, 0]], "relaxed_in": "r²SCAN", "starting_structure": "a calculated one from the Alexandria database"}, "ground_state": {"method": "r²SCAN", "program": "dft", "energy_above_hull_meV_per_atom": 6, "magnetic_order": "antiferromagnetic"}, "notes_on_the_results": {"notes": ["At Ru the calculation gives a contact hyperfine field of zero.", "By Löwdin's projections, Ru's d orbitals hold 7.52 electrons, and dxy + dx²−y² − (dxz + dyz)/2 − dz² is +0.10, with z along the axis of Vzz. These counts move charge from anions to cations, so they compare only between sites with like neighbours, and to about 0.03 electron. A positive imbalance makes Vzz more positive, but uneven p orbitals, which aren't counted, often outweigh it."]}, "run_times": {"this_property": ["r²SCAN single point with electric field gradients, 2 runs (6 atoms, spin-polarised): 54 s (2,000 k-points) and 1.9 min (16×16×16 k-mesh) on 16 vCPUs (AMD EPYC).", "r²SCAN single point (6 atoms, 10×10×10 k-mesh, spin-polarised): 69 s on 16 vCPUs (Intel Xeon).", "Together these used 63 vCPU-minutes."]}}